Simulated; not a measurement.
{"formula": "Ra2CrTaO6", "space_group": "Fm-3m", "property": "magnetocrystalline anisotropy and orbital moments", "method": {"name": "r²SCAN with spin–orbit coupling, in the projected form, by second variation", "program": "dft", "known_error": "On insulators with first-row d³ or high-spin d⁵ ions in our tests, it missed the measured anisotropy by up to 0.35 meV per magnetic atom. On eight of those in the DFT code, second variation missed by up to 0.13 meV, which was half of that crystal's measured value, and gave the wrong sign for one with a tiny anisotropy. r²SCAN has no unique form for spins that can tilt. On 60 random magnets with small cells, in the DFT code but with older PAW data and coarser k-meshes, the spin–orbit part in its multicollinear form, which we trust less, differed from the projected form's by a median of 21%, and had the other sign for 6. In the projected form, second variation came within 10% of self-consistent runs for 56 of the 58 of those that had both."}, "notes": ["These values belong to the calculated collinear order, which may well not be the real one, and another order would have others.", "Spin–orbit coupling is added to the collinear state by second variation. In r²SCAN the spin moments within atomic spheres are Cr ±2.45 μB. This calculation leaves out the U, so its moments and gap differ from the ground state's. Without spin–orbit coupling, and on a rough k-mesh, the gap is about 2.4 eV.", "With so heavy an element, second variation can be a third off a self-consistent result.", "The anisotropy is for 0 K, and includes the dipolar energy. We haven't tested the orbital moments against measurements.", "The remaining notes are on the crystal's structure and ground state.", "Nearly all the compounds of Ra from which the hull is built are copies of like elements' compounds, so a missing competing phase is likelier than usual.", "In our tests on oxides, the gap in r²SCAN with a U missed measured ones by 0.5 eV on average, and was about as often too wide as too narrow.", "r²SCAN+U can choose the wrong magnetic order, or give one to a crystal that really has none."], "caution": "Some of these results are doubtful; see the notes after them.", "structure": {"cell": {"a": 8.171}, "sites": [["Ra", "8c", 0.25, 0.25, 0.25], ["Cr", "4a", 0, 0, 0], ["Ta", "4b", 0.5, 0.5, 0.5], ["O", "24e", 0.2533, 0, 0]], "relaxed_in": "r²SCAN+U (U = 1 eV on Cr)", "starting_structure": "a guess, made by putting other elements into a known structure and scaling its cell"}, "values": {"anisotropy_constant_MJ_per_m3": -0.028, "anisotropy_energy_meV_per_magnetic_atom": -0.023, "easy_plane_at_right_angles_to": "c", "direction_is_clear_of_the_known_error": false, "orbital_moments_μB": {"spins along c": {"Cr": -0.033}, "spins along a": {"Cr": -0.034}}}, "ground_state": {"method": "r²SCAN+U", "program": "dft", "energy_above_hull_meV_per_atom": 28, "magnetic_order": "antiferromagnetic"}, "notes_on_the_results": {"notes": ["In the calculated order, spins are opposed in 2/3 of the Cr–Cr pairs at 5.78 Å and in none at 8.17 Å. The real crystal's pattern can be another.", "The spins come out lying in the plane at right angles to c. Along c they cost 0.0235 meV per magnetic atom more, so K = −0.0276 MJ/m³, to within about 0.0001 from the k-points and their smearing. K is less than semilocal functionals usually miss by in an insulator, so which direction is easier isn't settled. The order has less symmetry than the crystal, and this is for the domain whose spins are reversed by the shortest step along [011] and kept by that along [110].", "In meV per magnetic atom, the energy along a less that along c is made of −0.0115 from spin–orbit coupling in second variation and −0.0120 from the dipolar fields between the atoms (without a sample's shape). Half the change in each element's spin–orbit energy is Ra +0.0012, Cr +0.0003, Ta −0.0110, O −0.0006. That splits what two elements cause together equally between them, and would add up to the first part if second order were exact.", "Orbital moments are means over a site's atoms, projected on orthogonalised (Löwdin) atomic orbitals, in second variation, and positive where parallel to the atom's spin.", "The dipolar part is summed over the spin density of the run without spin–orbit coupling. It leaves out each atom's field on itself, taking an atom to be all the points that lie nearest to it.", "In its projected form, r²SCAN sees the spin density only along the direction that is being tested, so a tilt of the spins away from that direction has no exchange field.", "The finest k-mesh has 256 points, with a smearing of 0.05 eV. The directions are compared by their free energies at that smearing. The PAW data and the cutoff, of 594 eV, are the defaults of the DFT code.", "The remaining notes are on the crystal's structure and ground state.", "The crystal lies 28 meV per atom above another structure of this formula, one built by analogy with a form of Ba₂CrTaO₆, in space group P6_3/mmc.", "In rougher runs, whose k-points may differ, another magnetic order lies only 0.8 meV per Cr above the one that is given, and has a gap in r²SCAN+U that is about 0.4 eV wider."]}, "run_times": {"this_property": ["r²SCAN single point (20 atoms, 32 k-points, spin-polarised): 24 s on 4 vCPUs (Intel Xeon).", "NumPy and SciPy, dipolar sum over the spin density: 23 s on 4 vCPUs (Intel Xeon).", "r²SCAN single point with force-theorem magnetic anisotropy, continued from the converged state, 2 runs (20 atoms, 32 k-points, spin-polarised): 74 s and 2.9 min (256-point k-mesh for the non-self-consistent bands) on 4 vCPUs (Intel Xeon).", "Together these used 20 vCPU-minutes."]}}